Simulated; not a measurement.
{"formula": "NbPtGa2", "space_group": "P4/mmm", "property": "Bader charges", "method": {"name": "r²SCAN, with Bader's analysis of the density", "program": "our DFT code", "known_error": "In our tests on over 100 crystals, our DFT code's and VASP's mean charges of an element differed by 0.01 e in the median, and by about 0.3 e at most, in perchlorates, where our DFT code's match a calculation with all the electrons."}, "notes": ["A Bader charge is not an oxidation state: in a salt it's usually smaller, and in an alloy it also counts how the atoms share the space.", "Our own script averages the atoms' charges, and gives any maximum of the density on a bond between two like atoms of a non-metal or metalloid to those atoms.", "Electrons between the atoms, as in an electride, count as an atom's unless the density has a maximum there.", "The values leave out spin–orbit coupling."], "values": {"mean_charges_e": {"Nb": 1.05, "Pt": -1.3, "Ga": 0.12}, "mean_basin_volumes_Å3": {"Nb": 14.2, "Pt": 20.8, "Ga": 13.6}}, "structure": {"cell": {"a": 4.071, "c": 3.758}, "sites": [["Nb", "1a", 0, 0, 0], ["Pt", "1c", 0.5, 0.5, 0], ["Ga", "2e", 0, 0.5, 0.5]], "relaxed_in": "r²SCAN", "starting_structure": "a calculated one from the Alexandria database"}, "ground_state": {"method": "r²SCAN", "program": "our DFT code", "energy_above_hull_meV_per_atom": 122, "magnetic_order": "none"}, "run_times": {"this_property": ["Our DFT code, r²SCAN single point with Bader charges (4 atoms, 3,380 k-points): 34 s on 4 vCPUs (Intel Xeon)."]}}